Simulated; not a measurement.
{"material": "amorphous SiO₂/largely crystalline HfO₂ with an oxide layer of 75% Dy and 25% Ba", "family": "dipole layers between amorphous silica and largely crystalline hafnia", "design": {"dopant": "Dy", "codopant": "Ba", "share": 25}, "added_cations_1e14_per_cm2": {"Ba": 1.81, "Dy": 5.44}, "method": "Learned potentials made this structure. NEP89 quenched the two films, and PET-MAD relaxed them, and then, with every mass set to 25 u, melted the middle of the stack at 5000 K, held it at 3200 K for 4.5 ps, cooled it to 1400 K in 9 ps and then to 100 K, and relaxed it. r²SCAN in our DFT code at 500 eV (PAW, Γ point, dipole correction) then relaxed it for up to 12 steps, towards 0.12 eV/Å. Atoms tagged 0 stayed where the potentials put them, and those tagged 2 moved as one body. The undoped stacks' and crystalline oxides' values were calculated beforehand in our DFT code, with the same PAW files. A threshold shift is the vacuum step of a blank, which is the same stack with a layer of HfO₂, less this stack's. The learned potential is poor for open 4f shells, so it melted Y in place of Dy, and only the DFT relaxation tells the two apart. There Dy is trivalent, with its 4f electrons held in the core, so their levels are left out of the gap.", "check_against_measurements": "This method missed its check: for six elements, differences between mean shifts were 0.32 V off, where 0.25 was allowed and predicting no change gives 0.44. That supports a large change's direction, and not its size. The other quantities are unchecked. No measured shift was compared for Ba. Measured with Dy alone, in other stacks: about −0.25 V from a 1 nm cap, of which an unknown share reached the interface (Van Elshocht et al., Journal of Vacuum Science and Technology B 27, 209, 2009).", "limits": "There is no silicon channel, gate metal or fixed charge, and the layer was put at the interface by hand. The potentials have no explicit long-range electrostatics. PET-MAD's energies favour large dipoles more than r²SCAN's do, so it probably exaggerates differences between layers. The slab's free faces can set its gap. The melt's height is fixed by an assumed volume for each oxide, which the added thickness mostly repeats.", "note": "This is one small glass. Its step scatters from glass to glass by 0.6 to 1.2 V, depending on the layer, so only the mean of many is a prediction. A state's shares are as our DFT code divides it among the atoms, and another division would give other shares.", "caution": "Some of these results are doubtful; see the notes after them.", "zero_of_the_shifts": "The blank only adds HfO₂ to HfO₂, which should shift nothing, yet its vacuum step lies 0.26 ± 0.05 V from that of the stack with no layer, for an unknown cause. So the zero of these shifts is unsure by about that much, and those from the blank were mostly more negative than the measured ones.", "threshold_shift_of_all_cells_V": {"mean": -0.667, "standard_error": 0.075, "cells": 128, "mean_from_the_stack_with_no_layer": -0.402}, "r2SCAN": {"vacuum_step_hafnia_less_silica_eV": -1.653, "slab_gap_eV": 4.122, "highest_filled_state_shares": {"O": 0.95, "Si": 0.04, "Hf": 0.0, "Dy": 0.01, "Ba": 0.0}, "lowest_empty_state_shares": {"O": 0.47, "Si": 0.01, "Hf": 0.47, "Dy": 0.03, "Ba": 0.03}, "threshold_shift_V": -0.043, "largest_force_left_eV_per_angstrom": 0.059, "dopants": {"Ba": {"effective_coordination_number": 6.16, "oxygen_bond_angstrom": 2.717, "share_of_its_oxygens_on_Si": 0.14, "share_of_its_oxygens_on_Hf": 0.93}, "Dy": {"effective_coordination_number": 5.34, "oxygen_bond_angstrom": 2.262, "share_of_its_oxygens_on_Si": 0.58, "share_of_its_oxygens_on_Hf": 0.5}}, "Si_O_Si_bridges": 40, "oxygens_on_one_Si": 15, "O_O_bonds": 0}, "structure_from_the_learned_potentials": {"cell_angstrom": [10.5, 10.5, 29.0], "elements": "O O O O O Si Si O O O O O O O Si O O Si O O O Si Si Si Si O O Si O O O Si O Si O O O O O O O Si O O O Si O Si O O Si Si O O Si O Si O O Si Si O O O Si O Si O O Si O Si O O O O Hf Hf O Hf Hf O O O O O O O O Hf O O Hf Hf O Hf O Hf Hf O O O Hf O Hf Hf O Hf O Hf O O O O Hf O Hf Hf O Hf O Hf O Hf O O O O O O O O O O O O O O O Hf Hf Hf O O Dy O Dy Dy O O Ba O O O Dy Dy O Dy O O Ba O O", "tags": "0001000011000001111000010111010011111001001001101011111011010011100111102112122122111112222121222111112112221121221212221112111222121122212121121111111111111111111", "positions_angstrom": [[8.595, 2.858, 5.038], [7.49, 2.323, 7.348], [4.572, 2.184, 7.632], [4.536, 4.598, 12.119], [8.938, 7.068, 8.289], [7.246, 3.088, 5.939], [4.482, 1.883, 6.043], [7.182, 4.684, 6.222], [7.741, 3.638, 12.005], [5.924, 0.523, 9.191], [0.291, 10.341, 7.702], [3.583, 8.041, 5.586], [9.866, 8.601, 5.996], [5.073, 6.066, 6.15], [10.054, 2.414, 5.64], [10.05, 4.473, 11.386], [1.131, 6.464, 12.141], [4.614, 1.514, 9.117], [3.065, 2.402, 13.638], [5.875, 2.416, 5.359], [7.478, 7.368, 6.188], [3.532, 6.531, 6.19], [8.811, 2.454, 8.27], [6.156, 9.642, 10.068], [6.568, 6.095, 6.725], [8.582, 3.663, 9.349], [3.289, 0.662, 9.476], [1.699, 3.028, 13.067], [2.935, 6.519, 7.711], [3.542, 4.926, 9.626], [10.207, 0.818, 5.302], [3.209, 9.513, 6.174], [2.093, 3.907, 11.568], [7.98, 9.828, 12.512], [9.005, 0.503, 12.958], [0.703, 1.859, 12.551], [9.015, 1.161, 9.176], [2.65, 5.409, 5.376], [6.499, 6.269, 8.346], [4.558, 2.662, 10.287], [4.184, 0.282, 5.798], [2.167, 3.931, 5.917], [1.095, 5.581, 9.616], [8.343, 9.506, 7.815], [10.048, 2.59, 7.25], [7.644, 6.898, 9.3], [4.985, 0.283, 15.138], [9.527, 10.202, 8.712], [7.992, 5.908, 10.551], [0.786, 3.398, 5.214], [3.843, 3.98, 10.876], [0.057, 0.67, 13.46], [9.79, 9.405, 10.046], [4.661, 9.02, 10.084], [0.959, 5.197, 11.195], [2.064, 4.099, 7.552], [3.242, 9.525, 9.39], [2.096, 8.843, 10.214], [1.741, 9.798, 5.578], [8.544, 4.371, 10.8], [8.673, 8.107, 7.02], [3.147, 9.31, 7.776], [6.918, 10.249, 11.377], [5.733, 8.112, 15.322], [6.148, 9.688, 15.184], [3.262, 2.797, 5.513], [2.335, 5.307, 8.622], [7.068, 8.314, 9.806], [6.683, 5.23, 13.793], [7.563, 3.852, 13.64], [6.965, 9.514, 13.77], [0.245, 10.005, 6.112], [3.977, 2.785, 23.895], [9.302, 8.056, 17.8], [2.791, 2.466, 19.14], [1.535, 2.784, 23.956], [4.352, 1.035, 19.576], [2.685, 4.533, 23.53], [9.185, 8.033, 21.941], [10.157, 3.29, 15.837], [0.096, 6.283, 22.432], [9.226, 9.788, 23.892], [5.236, 2.78, 20.379], [8.963, 3.994, 14.409], [9.409, 0.929, 18.785], [6.433, 7.099, 17.655], [1.131, 0.213, 17.548], [9.225, 2.788, 23.894], [6.784, 2.786, 23.949], [2.684, 1.033, 23.529], [6.465, 1.036, 22.131], [7.929, 5.681, 19.264], [7.931, 4.535, 23.523], [6.3, 4.339, 19.641], [1.535, 9.782, 23.954], [0.098, 2.785, 22.426], [9.187, 1.042, 21.938], [7.846, 0.799, 19.94], [4.447, 7.044, 16.662], [8.76, 6.802, 15.383], [5.574, 3.844, 17.904], [7.93, 3.096, 19.864], [2.684, 8.032, 23.532], [3.92, 5.801, 15.204], [8.357, 6.456, 17.263], [5.346, 6.286, 22.421], [6.46, 4.536, 22.132], [7.931, 8.034, 23.524], [3.335, 5.594, 17.794], [0.994, 1.099, 19.449], [3.937, 1.036, 21.944], [8.672, 2.164, 16.528], [6.784, 6.286, 23.947], [3.978, 9.788, 23.901], [9.896, 8.152, 19.722], [3.936, 8.039, 21.945], [2.604, 9.279, 18.074], [7.934, 1.036, 23.521], [1.213, 1.034, 22.14], [0.1, 9.783, 22.425], [10.422, 6.191, 20.271], [9.489, 4.393, 19.626], [2.61, 10.423, 19.822], [5.347, 2.785, 22.423], [4.221, 2.755, 16.03], [2.926, 8.324, 16.276], [1.25, 8.07, 18.875], [1.211, 4.536, 22.144], [1.537, 6.283, 23.962], [3.98, 6.286, 23.898], [6.384, 1.095, 18.689], [6.785, 9.786, 23.95], [5.36, 9.822, 20.331], [7.871, 9.182, 19.741], [9.182, 4.541, 21.939], [3.933, 4.539, 21.942], [9.226, 6.285, 23.903], [3.9, 0.468, 17.629], [1.213, 8.03, 22.143], [6.072, 8.059, 19.526], [5.346, 9.786, 22.426], [3.298, 3.641, 17.573], [0.077, 9.905, 20.379], [6.462, 8.036, 22.133], [7.402, 7.22, 13.864], [7.27, 10.247, 16.229], [0.49, 8.558, 11.504], [2.964, 1.056, 15.589], [0.22, 2.868, 20.238], [9.651, 4.718, 17.486], [1.406, 6.614, 14.778], [4.258, 8.125, 18.577], [0.842, 9.77, 13.356], [0.15, 1.221, 15.026], [6.335, 1.899, 16.539], [9.419, 0.134, 16.762], [1.055, 4.04, 14.132], [4.679, 4.052, 14.171], [5.493, 6.239, 20.283], [1.557, 3.122, 16.7], [2.693, 6.304, 20.117], [8.717, 8.382, 12.438], [6.575, 2.797, 14.397]]}, "structure_after_r2SCAN": {"cell_angstrom": [10.5, 10.5, 29.0], "elements": "O O O O O Si Si O O O O O O O Si O O Si O O O Si Si Si Si O O Si O O O Si O Si O O O O O O O Si O O O Si O Si O O Si Si O O Si O Si O O Si Si O O O Si O Si O O Si O Si O O O O Hf Hf O Hf Hf O O O O O O O O Hf O O Hf Hf O Hf O Hf Hf O O O Hf O Hf Hf O Hf O Hf O O O O Hf O Hf Hf O Hf O Hf O Hf O O O O O O O O O O O O O O O Hf Hf Hf O O Dy O Dy Dy O O Ba O O O Dy Dy O Dy O O Ba O O", "tags": "0001000011000001111000010111010011111001001001101011111011010011100111102112122122111112222121222111112112221121221212221112111222121122212121121111111111111111111", "positions_angstrom": [[8.595, 2.858, 5.038], [7.49, 2.323, 7.348], [4.572, 2.184, 7.632], [4.563, 4.62, 12.063], [8.938, 7.068, 8.289], [7.246, 3.088, 5.939], [4.482, 1.883, 6.043], [7.182, 4.684, 6.222], [7.784, 3.547, 11.919], [5.938, 0.514, 9.13], [0.291, 10.341, 7.702], [3.583, 8.041, 5.586], [9.866, 8.601, 5.996], [5.073, 6.066, 6.15], [10.054, 2.414, 5.64], [10.08, 4.431, 11.369], [1.2, 6.373, 12.148], [4.628, 1.501, 9.101], [3.152, 2.271, 13.515], [5.875, 2.416, 5.359], [7.478, 7.368, 6.188], [3.532, 6.531, 6.19], [8.811, 2.454, 8.27], [6.207, 9.652, 10.02], [6.568, 6.095, 6.725], [8.613, 3.698, 9.296], [3.31, 0.65, 9.491], [1.788, 2.908, 12.965], [2.935, 6.519, 7.711], [3.56, 4.916, 9.592], [10.207, 0.818, 5.302], [3.209, 9.513, 6.174], [2.142, 3.835, 11.499], [8.079, 9.758, 12.38], [9.09, 0.4, 12.946], [0.776, 1.764, 12.424], [9.01, 1.161, 9.175], [2.65, 5.409, 5.376], [6.499, 6.269, 8.346], [4.603, 2.65, 10.269], [4.184, 0.282, 5.798], [2.167, 3.931, 5.917], [1.103, 5.57, 9.624], [8.343, 9.506, 7.815], [10.048, 2.59, 7.25], [7.652, 6.879, 9.301], [5.08, 0.112, 14.988], [9.527, 10.202, 8.712], [8.01, 5.888, 10.557], [0.786, 3.398, 5.214], [3.882, 3.97, 10.829], [0.171, 0.561, 13.342], [9.82, 9.411, 10.04], [4.709, 9.035, 10.08], [1.0, 5.125, 11.189], [2.064, 4.099, 7.552], [3.282, 9.513, 9.385], [2.161, 8.763, 10.183], [1.741, 9.798, 5.578], [8.58, 4.346, 10.764], [8.673, 8.107, 7.02], [3.147, 9.31, 7.776], [7.068, 10.291, 11.246], [5.884, 7.945, 15.142], [6.255, 9.536, 14.994], [3.262, 2.797, 5.513], [2.335, 5.307, 8.622], [7.078, 8.287, 9.805], [6.796, 5.075, 13.77], [7.676, 3.705, 13.564], [6.985, 9.374, 13.543], [0.245, 10.005, 6.112], [4.258, 2.675, 23.699], [9.559, 7.942, 17.591], [3.057, 2.343, 18.948], [1.817, 2.675, 23.76], [4.629, 0.919, 19.403], [2.966, 4.424, 23.334], [9.466, 7.924, 21.745], [10.307, 3.163, 15.709], [0.378, 6.173, 22.235], [9.507, 9.679, 23.696], [5.51, 2.668, 20.192], [9.094, 3.845, 14.289], [9.69, 0.816, 18.558], [6.673, 6.993, 17.471], [1.43, 0.094, 17.307], [9.506, 2.678, 23.698], [7.065, 2.676, 23.753], [2.965, 0.924, 23.333], [6.746, 0.926, 21.935], [8.181, 5.556, 19.043], [8.212, 4.426, 23.327], [6.554, 4.222, 19.43], [1.816, 9.672, 23.758], [0.379, 2.676, 22.23], [9.469, 0.932, 21.742], [8.155, 0.711, 19.754], [4.655, 6.889, 16.519], [8.91, 6.726, 15.169], [5.778, 3.731, 17.718], [8.2, 2.99, 19.687], [2.965, 7.923, 23.336], [4.064, 5.586, 15.143], [8.585, 6.357, 17.053], [5.628, 6.176, 22.225], [6.742, 4.426, 21.936], [8.213, 7.925, 23.328], [3.508, 5.486, 17.686], [1.263, 0.997, 19.214], [4.218, 0.926, 21.748], [8.827, 2.007, 16.355], [7.066, 6.177, 23.751], [4.259, 9.678, 23.705], [10.157, 8.054, 19.519], [4.217, 7.93, 21.748], [2.877, 9.159, 17.903], [8.215, 0.926, 23.325], [1.494, 0.925, 21.944], [0.381, 9.674, 22.229], [10.679, 6.085, 20.079], [9.749, 4.294, 19.447], [2.861, 10.319, 19.633], [5.628, 2.676, 22.226], [4.379, 2.592, 15.885], [3.153, 8.171, 16.121], [1.505, 7.964, 18.685], [1.492, 4.427, 21.948], [1.818, 6.174, 23.766], [4.261, 6.176, 23.702], [6.677, 0.984, 18.532], [7.066, 9.677, 23.753], [5.611, 9.698, 20.141], [8.14, 9.073, 19.541], [9.463, 4.432, 21.743], [4.214, 4.43, 21.746], [9.507, 6.175, 23.707], [4.212, 0.334, 17.476], [1.494, 7.92, 21.947], [6.335, 7.947, 19.335], [5.627, 9.677, 22.23], [3.488, 3.545, 17.393], [0.334, 9.805, 20.178], [6.744, 7.927, 21.936], [7.499, 7.09, 13.667], [7.422, 10.081, 16.003], [0.54, 8.431, 11.425], [3.051, 0.944, 15.488], [0.483, 2.761, 20.03], [9.898, 4.621, 17.269], [1.538, 6.493, 14.748], [4.506, 7.991, 18.416], [0.933, 9.657, 13.211], [0.352, 1.087, 14.903], [6.456, 1.686, 16.369], [9.593, -0.004, 16.558], [1.167, 3.914, 14.047], [4.811, 3.885, 14.051], [5.767, 6.122, 20.09], [1.734, 2.948, 16.573], [2.95, 6.218, 19.966], [8.811, 8.308, 12.307], [6.702, 2.616, 14.27]]}, "notes_on_the_results": {"known_limit": "Where our DFT code holds a lanthanide's 4f shell in the core, it uses pslibrary's PAW files with an added f projector. That projector was set by agreement with VASP, so a repeat in VASP isn't wholly independent. "}, "run_times": ["melt and quench of 2 cells with the learned potential PET-MAD, 64 runs (163 atoms): 2,041 to 4,757 s each on 4 vCPUs (AMD EPYC, Intel Xeon).", "r²SCAN relaxation in our DFT code, 128 runs (163 atoms): 119 to 1,450 s each on 16 vCPUs (AMD EPYC, Intel Xeon).", "HSE06 single point in our DFT code, 4 runs (163 atoms): 458 to 1,595 s each on 16 vCPUs (AMD EPYC, Intel Xeon)."]}